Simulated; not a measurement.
{"film": "amorphous ZnSnO₃", "guest": "Zr", "charge": "+4", "method": "Plane-wave PAW DFT in our DFT code, at Γ, in fixed periodic cells with one added atom of the guest. Many starts were proposed by a learned potential, and r²SCAN found every structure here, with a cutoff of 330 eV, coarse grids and a held total spin. Energies are single points at those structures, with a free spin and the program's search for lower electronic states, in r²SCAN, r²SCAN+rVV10 and PBEsol at 570 eV, and in HSE06 and DD-PBE0 at 510 eV. (The cutoffs are smooth, and the program's warnings quote their upper ends, 10% higher.) Another method may prefer another site, spin or path than r²SCAN's. DD-PBE0 is PBE0 with 1/ε∞ of exact exchange, here 0.24. A full shell with a wide gap was tested for a magnetic state only in r²SCAN. There is no spin–orbit coupling, and no thermal or zero-point term. A cell's highest filled and lowest empty Kohn–Sham levels are given where they lie at the guest, shifted for its images, which can put them outside the gap.", "cells": "The film is modelled by 6 periodic cells, with no surface, which were chosen from 8 for a low energy and a wide gap. First the learned potential PET-MAD-S 1.6 quenched them from the melt at a median rate of about 60 K/ps, with springs to keep hot anions from pairing. r²SCAN, in an earlier build of our DFT code, then aged each by keeping whichever of over 100 local disturbances lowered it, and r²SCAN+rVV10 relaxed it to zero stress. This record uses 2 of them.", "check_against_measurements": "This film and charge haven't been checked. In the method's main check, which it missed, singly charged ions' barriers in SiO₂ and As₂Se₃ were about a quarter too low. Six looser comparisons were from 56% too low to 31% too high, and four disputed or doubtful measurements were missed by factors of 2 to 9.", "known_errors": "Cells' barriers scatter by a median 21% of their mean. A missed chain leaves a barrier too high, and a missed site too low. Searched twice as hard from another seed, 11 barriers under 2.8 eV moved by a mean of 7% (37% at worst). Higher ones are usually too high: 11 moved by a mean of 12% (39% at worst), mostly downwards. The RPA, at r²SCAN's structures, differed from 113 full shells' barriers by a mean of 4%, and VASP's r²SCAN from 14 barriers by 1%. In cells four times as large, 9 barriers at charge +1 moved by a mean of 1.4%, and 3 other saddles weren't found again. Real films have rarer and deeper traps, and other defects, than a few small cells do.", "film_alone": {"atoms_in_a_cell": {"O": 63, "Sn": 21, "Zn": 21}, "density_g_per_cm3": 6.42, "r²SCAN_permittivity_at_Γ_as_a_median_of_three_cells": {"static": 15.03, "optical": 4.12}, "gap_at_Γ_eV": {"r²SCAN": 1.27, "r²SCAN+rVV10": 1.23, "PBEsol": 0.72, "HSE06": 2.41, "DD-PBE0": 3.04}}, "definitions": "A cell's barrier is the highest top on the lowest chain of hops found that takes the guest from its lowest site to a site at least 10 Å away, and counts from the lowest site. The search, in r²SCAN, pulled the guest from the low sites in many directions, ran elastic bands between some of them, converged the saddles that mattered, and relaxed to both sides of each. The other methods were run only at the first site and r²SCAN's one or two highest tops, so they can miss their own highest. It's that atom's own barrier, with no field and no other defect. The charge is the whole cell's, and the barrier has no correction for its images. The film's strain energy is that of its atoms as they stand, with the guest taken away, over the untouched film. Its lasting change compares the last site with the first, each emptied and relaxed. Two of the film's atoms count as bonded up to 0.33 Å over their covalent radii's sum, unless both are Si, Ge, B or P and they share two or more N, O or C neighbours. A bond is listed as broken or made only if their distance also changes by over 0.5 Å, and a metal's contacts with metals, Si or Ge aren't listed.", "this_charge's_mean_energy_over_the_stablest_at_mid-gap_eV": {"r²SCAN": 0.0, "HSE06": 0.0}, "methods_spread_percent_of_r²SCAN's": 7, "methods_agree_on_the_cells'_order": true, "by_cell": {"cell 1": {"search": "10 paths that a learned potential proposed, 727 pulls and 23 bands met 403 sites and 85 converged saddles, in 36,536 force calls, of which the last 9,613 gained little or nothing. It had gone on from a lower site that was found after it first ended.", "r²SCAN": {"lowest_site": {"film's_bonds_changed": {"broken": {"Zn–O": 6}, "made": {"Zn–O": 6}}, "neighbours_Å": "O 1.96, O 2.01, O 2.03, O 2.04, O 2.23, O 2.61", "guest's_Bader_charge_e": 2.67, "cell's_moment_μB": 0, "film's_strain_energy_eV": 7.34, "atoms_within_3.6_Å_of_the_guest_xyz": "O -1.84 -0.06 -0.67; O 0.99 1.50 -0.92; O 0.79 -1.57 -1.02; O 1.30 -0.58 1.46; O -1.17 -1.08 1.57; O -0.82 1.80 1.71; Zn -2.44 -1.82 0.22; Sn 0.34 -2.06 2.45; O 0.37 -0.44 -3.37; O 2.22 2.14 1.51; Zn 0.50 2.25 -2.59; O -1.68 -2.68 -1.44; Sn -0.21 -2.23 -2.72; Sn 2.88 2.04 -0.42; Zn -1.93 0.38 2.96"}, "highest_top": {"distance_from_the_lowest_site_Å": 2.2, "film's_bonds_changed_since_then": {"broken": {"Zn–O": 7, "Sn–O": 2}, "made": {"Zn–O": 7}}, "neighbours_Å": "O 2.03, O 2.06, O 2.10, O 2.13, O 2.15, O 2.22", "guest's_Bader_charge_e": 2.62, "cell's_moment_μB": 0, "film's_strain_energy_eV": 7.97, "atoms_within_3.6_Å_of_the_guest_xyz": "O -0.72 -1.85 -0.42; O 1.92 -0.52 -0.52; O -0.03 0.34 2.07; O -0.43 0.21 -2.08; O -0.19 2.14 -0.12; O -2.16 0.33 0.41; Sn -1.43 1.85 1.41; Zn 1.27 -2.48 0.12; Zn 1.56 -0.24 -2.42; Sn -1.83 -1.31 -2.04; Zn -0.43 2.32 -2.13; O -0.05 -2.88 1.87"}, "hops": [{"top_eV": 4.02, "neighbours_at_the_top_Å": "O 2.03, O 2.06, O 2.10, O 2.13, O 2.15, O 2.22", "next_site_eV": 1.92, "neighbours_there_Å": "O 1.98, O 2.10, O 2.10, O 2.12, O 2.21, O 2.31", "guest_moves_Å": 2.5, "film's_largest_move_Å": 3.6, "lesser_sites_passed": 6}, {"top_eV": 4.01, "neighbours_at_the_top_Å": "O 1.95, O 2.06, O 2.15, O 2.18, O 2.20, O 2.28, O 2.97", "next_site_eV": 0.54, "neighbours_there_Å": "O 2.00, O 2.04, O 2.08, O 2.16, O 2.20, O 2.23", "guest_moves_Å": 5.0, "film's_largest_move_Å": 3.2, "lesser_sites_passed": 8}, {"top_eV": 3.9, "neighbours_at_the_top_Å": "O 1.93, O 2.01, O 2.09, O 2.28, O 2.31, O 2.36, O 2.90", "next_site_eV": 1.27, "neighbours_there_Å": "O 1.99, O 2.14, O 2.16, O 2.16, O 2.19, O 2.34, O 2.39", "guest_moves_Å": 5.2, "film's_largest_move_Å": 3.2, "lesser_sites_passed": 3}, {"top_eV": 3.54, "neighbours_at_the_top_Å": "O 1.88, O 2.00, O 2.07, O 2.32, O 2.56, O 2.61", "next_site_eV": 0.81, "neighbours_there_Å": "O 2.04, O 2.04, O 2.07, O 2.10, O 2.21, O 2.39", "guest_moves_Å": 2.8, "film's_largest_move_Å": 2.7, "lesser_sites_passed": 6}, {"top_eV": 2.73, "top_is": "the highest point of a pull or a band, as no saddle converged", "neighbours_at_the_top_Å": "O 1.97, O 2.02, O 2.04, O 2.22, O 2.57, O 2.70, O 2.83", "next_site_eV": 0.84, "neighbours_there_Å": "O 2.04, O 2.04, O 2.05, O 2.11, O 2.21, O 2.46", "guest_moves_Å": 0.1, "film's_largest_move_Å": 0.4}, {"top_eV": 2.94, "neighbours_at_the_top_Å": "O 2.04, O 2.07, O 2.08, O 2.12, O 2.12, O 2.44", "next_site_eV": 2.9, "neighbours_there_Å": "O 2.03, O 2.04, O 2.11, O 2.18, O 2.20, O 2.23", "guest_moves_Å": 2.4, "film's_largest_move_Å": 1.9, "lesser_sites_passed": 4}], "film's_bonds_changed_at_the_end": {"broken": {"Zn–O": 15, "Sn–O": 3}, "made": {"Zn–O": 13, "Sn–O": 3}}, "lasting_change_in_the_film_eV": 0.93}}, "cell 2": {"search": "10 paths that a learned potential proposed, 204 pulls and 14 bands met 228 sites and 58 converged saddles, in 18,042 force calls, of which the last 1,196 gained little or nothing.", "r²SCAN": {"lowest_site": {"film's_bonds_changed": {"broken": {"Sn–O": 7, "Zn–O": 15}, "made": {"Sn–O": 9, "Zn–O": 14}}, "neighbours_Å": "O 2.06, O 2.13, O 2.15, O 2.15, O 2.18, O 2.22, O 2.69", "guest's_Bader_charge_e": 2.68, "cell's_moment_μB": 0, "film's_strain_energy_eV": 6.25, "atoms_within_3.6_Å_of_the_guest_xyz": "O 1.82 0.28 -0.93; O -1.46 1.22 -0.95; O 1.12 0.26 1.81; O -0.54 -1.39 -1.55; O 0.24 -2.00 0.84; O -1.61 0.19 1.52; O 0.91 2.52 0.17; Zn 0.47 2.07 2.00; Zn -1.69 -0.19 -2.52; Zn -3.04 0.52 0.23; Zn -1.30 -2.81 -0.26; Sn 0.98 -1.45 2.79; Sn 2.80 2.05 -0.45"}, "highest_top": {"distance_from_the_lowest_site_Å": 1.5, "film's_bonds_changed_since_then": {"broken": {"Sn–O": 10, "Zn–O": 15}, "made": {"Sn–O": 8, "Zn–O": 10}}, "neighbours_Å": "O 1.92, O 2.02, O 2.02, O 2.33, O 2.35, O 2.72, Zn 3.57", "guest's_Bader_charge_e": 2.66, "cell's_moment_μB": 0, "film's_strain_energy_eV": 8.8, "atoms_within_3.6_Å_of_the_guest_xyz": "O -0.41 -1.75 -0.68; O -0.91 0.39 1.76; O 0.74 1.03 -1.58; O 1.11 -1.45 1.45; O -2.16 0.25 -0.89; O 2.04 1.66 0.67; Zn -2.44 -1.70 -0.89; O 2.89 -0.95 -0.79; Sn 0.08 -0.87 3.11; Sn 2.30 -0.07 -2.55; Sn 1.78 2.82 -1.10; Sn 0.88 -3.21 -1.23; Zn -1.47 3.25 0.04"}, "hops": [{"top_eV": 3.87, "top_is": "the highest point of a pull or a band, as no saddle converged", "neighbours_at_the_top_Å": "O 1.96, O 2.04, O 2.05, O 2.17, O 2.20, O 2.64, O 2.82", "next_site_eV": 0.18, "neighbours_there_Å": "O 2.04, O 2.06, O 2.13, O 2.22, O 2.25, O 2.30, O 2.46", "guest_moves_Å": 0.1, "film's_largest_move_Å": 0.5}, {"top_eV": 3.77, "top_is": "the highest point of a pull or a band, as no saddle converged", "neighbours_at_the_top_Å": "O 1.90, O 2.01, O 2.03, O 2.38, O 2.49, O 2.81", "next_site_eV": 2.22, "neighbours_there_Å": "O 1.98, O 2.01, O 2.03, O 2.06, O 2.37, O 2.71", "guest_moves_Å": 0.7, "film's_largest_move_Å": 2.0, "lesser_sites_passed": 4}, {"top_eV": 4.25, "neighbours_at_the_top_Å": "O 1.92, O 2.02, O 2.02, O 2.33, O 2.35, O 2.72, Zn 3.57", "next_site_eV": 2.05, "neighbours_there_Å": "O 1.99, O 2.02, O 2.03, O 2.20, O 2.30, O 2.30", "guest_moves_Å": 4.8, "film's_largest_move_Å": 3.3, "lesser_sites_passed": 13}, {"top_eV": 4.17, "neighbours_at_the_top_Å": "O 1.94, O 2.05, O 2.12, O 2.18, O 2.21, O 2.65, O 2.98", "next_site_eV": 1.76, "neighbours_there_Å": "O 1.89, O 2.13, O 2.13, O 2.21, O 2.47, O 2.49, O 2.60", "guest_moves_Å": 3.1, "film's_largest_move_Å": 3.1, "lesser_sites_passed": 4}, {"top_eV": 3.91, "top_is": "the highest point of a pull or a band, as no saddle converged", "neighbours_at_the_top_Å": "O 1.87, O 2.01, O 2.04, O 2.45, O 2.46, O 2.88", "next_site_eV": 1.81, "neighbours_there_Å": "O 1.90, O 2.10, O 2.11, O 2.13, O 2.17, O 2.77", "guest_moves_Å": 0.6, "film's_largest_move_Å": 1.2}, {"top_eV": 4.0, "top_is": "the highest point of a pull or a band, as no saddle converged", "neighbours_at_the_top_Å": "O 1.95, O 1.97, O 2.04, O 2.22, O 2.25, O 2.94", "next_site_eV": 2.08, "neighbours_there_Å": "O 1.99, O 2.04, O 2.16, O 2.17, O 2.19, O 2.39", "guest_moves_Å": 2.9, "film's_largest_move_Å": 2.9, "lesser_sites_passed": 3}], "film's_bonds_changed_at_the_end": {"broken": {"Sn–O": 5, "Zn–O": 18}, "made": {"Sn–O": 4, "Zn–O": 17}}, "lasting_change_in_the_film_eV": 1.1}}}, "doubts": ["Some of these results are doubtful; see the notes after them."], "notes_on_the_results": {"doubts": ["In cell 1 the guest leaves the film damaged, so a lower way probably exists, which may be a collective one.", "In the single step over the highest top in cell 1, one of the film's atoms moves 1.8 Å, and the guest only 0.5 Å. That may be what frees the guest, or a lower chain may avoid it.", "In cell 2 the guest leaves the film damaged, so a lower way probably exists, which may be a collective one.", "The search in cell 2 was still finding lower chains or sites near its end."]}, "run_times": ["further relaxations at one charge, in r²SCAN at the searches' cutoff, in our DFT code, 2 runs (106 atoms): 83 to 101 s each on one H100.", "a stretch of the search for hops, in r²SCAN at the searches' cutoff, in our DFT code, 7 runs (106 atoms): 386 to 1,672 s each on one H100.", "searches for saddles and their ends with a learned potential, and not DFT, 6 runs (106 atoms): 336 to 880 s each on one shared H100.", "saddles from proposed paths, in r²SCAN at the searches' cutoff, in our DFT code, 3 runs (106 atoms): 115 to 302 s each on one H100.", "bands that could complete a lower chain, in r²SCAN at the searches' cutoff, in our DFT code (106 atoms): 57 s on one H100.", "relaxations of the film with the guest taken out, in r²SCAN at the searches' cutoff, in our DFT code, 3 runs (105 atoms): 624 to 860 s each on 4 vCPUs (AMD EPYC 9755).", "single points in r²SCAN, with the search for lower states, in our DFT code, 9 runs (105 to 106 atoms): 109 to 870 s each on 8 vCPUs (AMD EPYC 9755).", "single points in r²SCAN, then r²SCAN+rVV10, then PBEsol, with the search for lower states, in our DFT code, 6 runs (106 atoms): 206 to 260 s each on 8 vCPUs (AMD EPYC 9755).", "single points in HSE06, then DD-PBE0, with the search for lower states, in our DFT code, 6 runs (106 atoms): 27 to 43 s each on one H100."]}